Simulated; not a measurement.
{"formula": "Ba2Si2O5(OH)2·H2O", "space_group": "Fdd2", "property": "band gap", "method": {"name": "HSE06, without phonons or spin–orbit coupling, but for the values that name the coupling", "program": "dft"}, "values": {"band_gap_eV": 6.59, "gap_type": "direct", "valence_top_at": "Γ", "conduction_bottom_at": "Γ", "least_direct_gap_eV": 6.59, "band_gap_with_spin_orbit_eV": 6.59}, "structure": {"cell": {"a": 12.354, "b": 21.265, "c": 6.334}, "sites": [["Ba", "16b", 0.0745, 0.1764, 0], ["H", "16b", 0.0306, 0.3293, 0.9676], ["H", "16b", 0.0396, 0.0283, 0.087], ["Si", "16b", 0.0734, 0.0652, 0.4935], ["O", "8a", 0, 0, 0.5115], ["O", "8a", 0, 0, 0.9893], ["O", "16b", 0.0145, 0.1208, 0.622], ["O", "16b", 0.0601, 0.2968, 0.8634], ["O", "16b", 0.1026, 0.08, 0.2522]], "relaxed_in": "r²SCAN", "starting_structure": "a guess, made by putting other elements into another crystal's structure, and relaxing or resizing it with learned potentials"}, "ground_state": {"method": "r²SCAN", "program": "dft", "energy_above_hull_meV_per_atom": 2, "band_gap_eV": 5.48, "magnetic_order": "none"}, "notes_on_the_results": {"notes": ["Spin–orbit coupling doesn't change the gap in r²SCAN on this structure, and so is taken not to change HSE06's."], "on_the_method": {"known_error": "In our tests on 19 crystals other than halides to which it gave over 6 eV, HSE06 missed the measured gap, mostly an edge of absorption, by 0.65 eV on average, and was usually too narrow."}}, "run_times": {"this_property": ["HSE06 single point with band energies (32 atoms, 12 k-points, bands at 3 k-points): 25 s on 16 vCPUs (Intel Xeon).", "r²SCAN+SOC single point with band energies (32 atoms, 24 k-points, with a search for the band edges over many further k-points): 1.9 min on 16 vCPUs (Intel Xeon).", "Together these used 38 vCPU-minutes.", "Of these, the runs added for a study of the band edges with spin–orbit coupling (methods run: r²SCAN+SOC) used 31 vCPU-minutes.", "A calculation may also rest on runs that weren't added for it."]}}